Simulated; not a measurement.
{"formula": "AcCl3", "space_group": "P6_3/m", "property": "point defect", "of": {"defect": "Cl vacancy"}, "method": {"name": "HSE06 supercell at one k-point, with the atoms held where r²SCAN+rVV10 left them after a search in PBEsol, and corrected for its size", "program": "VASP 6.6.1, with our DFT code for the band gap and the permittivities, and pydefect 0.10.1 for the correction", "known_error": "Seven anion vacancies' levels were 0.5 eV from measured ones on average."}, "notes": ["Charges from +1 to −1 were calculated, in a supercell of 48 atoms whose images lie 11.9 Å apart. There, at one mean-value k-point, away from Γ, VASP relaxed six defect structures with PBEsol, and then, with r²SCAN+rVV10, the best at each charge that the defect held. A relaxation stops, often at its first step in the second functional, once it is predicted to gain under 4 meV more in the first or 8 meV in the second, and that gain is counted. One that runs out of steps may have up to 50 meV left. The size correction (after Kumagai and Oba) uses a static permittivity of 7.0 to 9.3 by axis.", "The remaining notes are on the crystal's structure and ground state.", "The gap of a halide in r²SCAN+rVV10 is typically 25 to 35% too narrow, by our tests."], "caution": "Some of these results are doubtful; see the notes after them.", "structure": {"cell": {"a": 7.615, "c": 4.553}, "sites": [["Ac", "2c", "1/3", "2/3", 0.25], ["Cl", "6h", 0.3861, 0.0867, 0.25]], "relaxed_in": "r²SCAN+rVV10", "starting_structure": "a measured one from the Crystallography Open Database"}, "values": {"host_band_gap_eV": 6.37, "stable_charges": [1, 0, -1], "transition_levels": [{"charges": "+1/0", "above_valence_band_eV": 4.9, "below_conduction_band_eV": 1.47}, {"charges": "0/-1", "above_valence_band_eV": 5.77, "below_conduction_band_eV": 0.6}]}, "ground_state": {"method": "r²SCAN+rVV10", "program": "our DFT code", "energy_above_hull_meV_per_atom": 0, "magnetic_order": "none"}, "notes_on_the_results": {"notes": ["VASP then ran HSE06 on three of the defect's structures and on the perfect cell, with the atoms held. Those are the states that were stable in r²SCAN or might become so, and the hybrid hasn't tested any other charge. The valence-band top is the perfect cell's highest level, moved by r²SCAN's step from its k-point to the true top, and the gap of 6.4 eV is HSE06's by our DFT code. These values leave out spin–orbit coupling, which narrows the ground state's gap by 0.05 eV.", "As the Fermi level rises through the gap, the defect's charge goes from +1 to 0, then −1. (+1/0) lies 4.90 eV above the valence-band top and 1.47 eV below the conduction-band bottom. (0/−1) lies 5.77 eV above the valence-band top and 0.60 eV below the conduction-band bottom.", "Counting from the valence-band top, the study from r²SCAN+rVV10's energies, in the same gap, has (+1/0) at 4.75 eV; (0/−1) at 5.79 eV.", "At a charge of +1, its 3 nearest Ac (at first 3.02 to 3.04 Å away) move about 0.2 Å outwards, and its 8 nearest Cl (at first 3.50 Å away) move by up to 0.3 Å inwards. At a charge of 0, with one unpaired electron and 83% of the atoms' spin on three Ac, its 3 nearest Ac (at first 3.02 to 3.04 Å away) move about 0.05 Å inwards, and its 8 nearest Cl (at first 3.50 Å away) move about 0.05 Å inwards. At a charge of −1, its 3 nearest Ac (at first 3.02 to 3.04 Å away) move about 0.2 Å inwards, and its 8 nearest Cl (at first 3.50 Å away) move about 0.05 Å outwards.", "HSE06 often makes so wide a gap too narrow, by a few tenths of an eV or, in the widest, by over 2 eV, so levels may lie further from one edge or both than is given, and one just inside the true gap may be missed.", "The remaining notes are on the crystal's structure and ground state.", "Learned potentials relaxed some other structures of this formula and put them higher, and DFT didn't calculate them, so one may still be lower."]}, "run_times": {"this_property": ["Our DFT code, r²SCAN single point, 2 runs (8 atoms): 4 s (45 k-points) and 9 s (200 k-points) on 4 vCPUs (AMD EPYC).", "Our DFT code, r²SCAN single point with band energies, 3 runs (8 atoms): from 4 s (45 k-points, bands at 11 k-points) to 10 s (112 k-points, bands at 4 k-points) on 4 vCPUs (AMD EPYC), summing to 23 s.", "Our DFT code, HSE06 single point with band energies (8 atoms, 36 k-points, bands at 1 k-point): 40 s on 16 vCPUs (AMD EPYC).", "Our DFT code, r²SCAN DFPT Γ-point phonons, permittivity and Born charges with their ground state (8 atoms, 45 k-points, 96-point k-mesh for the field's response in a reduced basis, 640-point k-mesh for the sum of the electric susceptibility): 2.0 min on 16 vCPUs (AMD EPYC).", "pydefect, finite-size charge corrections, 7 runs: 2 to 3 s each on 4 vCPUs, summing to 16 s.", "Its runs, timed or not, include those on the perfect crystal, and the semilocal search for the defect's structures."]}}